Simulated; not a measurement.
{"fragment": "Pt(CH3)3Cp", "formula": "PtC8H14", "covered_by": "Si*, 25 in the cell, or 15.8 a nm²", "abbreviations": {"Cp": "cyclopentadienyl, C5H5"}, "face": "PtSi(011)", "about": "Part of a network of reactions for the thermal atomic layer deposition of PtSi on itself. The slab was cut from the crystal at rev-vdW-DF2's lattice (a = 5.657, b = 3.626, c = 5.967 Å), and is 8.2 Å thick, with its lowest 50% of atoms held and Si outermost. In rev-vdW-DF2 it had the lowest surface energy of 37 endings of 9 low-index faces that aren't polar, each in its smallest cell, at chemical potentials midway between those of the film's equilibria with its two neighbouring solids. In rev-vdW-DF2's tests of this slab with Cl, CO and an adatom, a finer k-mesh than the energies' moved an energy of adsorption by up to 0.02 eV (1.4%), and more held layers by 0.11 eV (9.7%), where the percentages are of those energies' mean size.", "method": "Plane-wave PAW DFT in our DFT code. rev-vdW-DF2 made the structures and vibrations, from starts that learned potentials proposed, and r²SCAN+rVV10, optB88-vdW and RPBE are single points on those structures. optB88-vdW is close kin to rev-vdW-DF2, so their agreement shows little. RPBE has no dispersion, so it binds large fragments too weakly, to the slab and to each other. A star marks what is adsorbed. Energies are electronic, with no zero-point energy unless they say so. PET-MAD ran with D3 dispersion. The slab is Pt48Si48, with its lowest 48 atoms held, in a cell of 1.58 nm² by 30 Å, with a dipole correction. Its k-mesh is 2×2 shifted for structures and 2×2 shifted for energies, which are extrapolated from a Gaussian smearing of 0.2 eV. Each energy had a search for lower electronic states. rev-vdW-DF2's also tested for a magnet, and the other methods have spin only where it found one. In a bond or a structure the slab's atoms are marked (s) and the layer's (l), and z is from the slab's highest atom under the layer alone. Atoms count as bonded within 1.22 times the sum of their covalent radii plus 0.1 Å, and hollows of different stacking aren't told apart. Wavenumbers are with the slab held still, so by the reduced mass the stretch of a bond to one of its atoms is too low, by up to about half where that atom is much the lighter. The layer is held still too, so the stretch of a heavy atom's bond to one of its light atoms can be several times too low. The layer serves as the surface. Its atoms stay near their places in the lowest arrangement found in which all touch the slab, and none of the slab's moves by over about 1.8 Å. Each energy is taken against that layer alone. Whatever the equation names is added to the whole layer. Whether such a layer would form, or last at a process's temperature, isn't tested here.", "the_layer_alone_in_rev-vdW-DF2": {"copies_by_their_bonds": {"Si to 1 Pt and 1 Si": 13, "Si to 1 Si": 7, "Si to 1 Pt and 2 Si": 2, "Si to 2 Pt and 1 Si": 2, "no bond to the slab": 1}, "contacts_of_bonding_length_between_copies": {"Si–Si": 39}, "it_rebuilds_the_face": "It moves atoms of the slab by up to about 0.8 Å."}, "known_errors": ["Against 9 binding energies of H, O and small molecules on Ru, Rh and Ir, derived from measurements, the mean absolute error was 0.33 eV (29% of the mean size) in rev-vdW-DF2, 0.49 (43%) in r²SCAN+rVV10, 0.33 (29%) in optB88-vdW and 0.29 (25%) in RPBE. In rev-vdW-DF2, all of them were too strong. RPBE's error is mostly that of NH₃ and two alkanes, which it binds too weakly or not at all. In rev-vdW-DF2, 7 differences between them of over 0.2 eV (0.61 on average) were 25% off, and 100% had the right sign. So rev-vdW-DF2 missed our pass mark (0.2 eV and 25%, with differences under 50% off and 85% right in sign). Trends between faces are barely tested. No measured case had a halogen, a precursor or a large ligand, or was on Mo or a compound.", "In all 26 whole reactions that were checked against tabulated enthalpies (of metal halides, carbonyls and RuO₄), all four methods put the way from the gaseous precursor to the film too far uphill, by a mean 1.6 to 1.9 eV a molecule (47% to 57% of the mean size). Their spread doesn't show this error, and how it's shared among the steps is unknown.", "That check is of clean faces. Among spectators only two values were checked, water's binding among O on Ru and CO's barrier to burning among O on Rh (with 0.44 of a layer, against the measured 0.5), and the mean absolute error was 0.18 eV (20% of the mean size) in rev-vdW-DF2, 0.33 (37%) in r²SCAN+rVV10, 0.18 (21%) in optB88-vdW and 0.27 (30%) in RPBE. These are too few for a pass.", "A lower arrangement may exist. A fragment that is no step's reactant has seldom had such a start.", "Of 161 random states and tops on covered faces, a search twice as long from another seed found one lower by over 0.1 eV for 29 (18%), by 1.12 eV at most, and only a higher one for 25. It found one for 1 of the 2 that had none.", "In 14 random cases with no spin in the narrower cells, VASP's r²SCAN+rVV10 gave the saddles' heights over their two ends within 0.008 eV of this program's on average (1.0% of their mean size), and 0.04 eV at worst."], "search": "The learned potential PET-MAD relaxed 112 starts, and then 96 changes to the lowest. The starts brought the free molecule down onto the layer, so a lower form may lie behind a barrier. Another learned potential relaxed the lowest again, with more starts. DFT relaxed 5 of the proposed structures.", "reaction": "Pt(CH3)3Cp(g) → Pt(CH3)3(Cp)*", "its_energy_eV": {"covered": {"rev-vdW-DF2": -0.63, "r²SCAN+rVV10": -0.68, "optB88-vdW": -0.78, "RPBE": 0.4, "range": "1.18 eV, 190% of their mean size (0.15 eV without RPBE)", "signs": "differ, but only by RPBE's"}, "clean": {"rev-vdW-DF2": -0.83, "r²SCAN+rVV10": -1.06, "optB88-vdW": -0.91, "RPBE": 0.12}}, "rise_from_the_clean_face_eV": {"rev-vdW-DF2": 0.2, "r²SCAN+rVV10": 0.38, "optB88-vdW": 0.13, "RPBE": 0.28, "range": "0.25 eV, 101% of their mean size (0.25 eV without RPBE)", "signs": "agree"}, "in_rev-vdW-DF2": {"bonded": "no bond to the slab", "bonded_on_the_clean_face": "C to 1 Si", "bonds_to_the_slab_Å": "none, and the nearest contact is 2.93 Å", "own_bonds_Å": {"Pt1–C2": 2.08, "Pt1–C6": 2.08, "Pt1–C10": 2.07, "Pt1–C14": 2.35, "Pt1–C16": 2.35, "C14–C16": 1.42, "Pt1–C18": 2.34, "C16–C18": 1.44, "Pt1–C20": 2.35, "C18–C20": 1.43, "Pt1–C22": 2.35, "C14–C22": 1.44, "C20–C22": 1.43}, "bader_charge_e": -0.03, "bader_charges_e": {"Pt1": 0.48, "C2": -0.1, "C6": -0.09, "C10": -0.07, "C14": -0.09, "C16": -0.09, "C18": -0.1, "C20": -0.07, "C22": -0.1}, "work_function_eV": {"the_layer_alone": 4.58, "with_it": 4.23}, "wavenumbers_cm-1": "19 24 33 40 53 57 76 106 112 143 148 184 214 244 249 255 269 296 531 536 546 569 570 768 771 792 807 816 831 835 838 842 849 860 881 885 989 997 1042 1044 1105 1196 1209 1243 1244 1333 1336 1396 1400 1405 1406 1415 1418 1420 1428 2912 2915 2939 2994 2997 3005 3006 3027 3036 3111 3124 3137 3151 3158", "structure_Å": "Pt1 0.00 0.00 5.88; C2 0.07 1.81 4.87; H3 -0.84 1.97 4.26; H4 0.16 2.64 5.58; H5 0.95 1.81 4.20; C6 -1.79 -0.48 4.95; H7 -2.16 0.34 4.32; H8 -2.56 -0.71 5.71; H9 -1.63 -1.38 4.33; C10 -1.24 1.06 7.16; H11 -1.98 1.64 6.61; H12 -1.76 0.34 7.82; H13 -0.61 1.73 7.77; C14 2.16 -0.81 5.43; H15 2.73 -0.44 4.58; C16 1.27 -1.92 5.41; H17 1.05 -2.55 4.55; C18 0.71 -2.07 6.72; H19 0.01 -2.84 7.03; C20 1.28 -1.06 7.55; H21 1.04 -0.89 8.60; C22 2.16 -0.26 6.75; H23 2.76 0.58 7.10"}, "notes": ["Pt(CH3)3(Cp)* is bound differently on the clean face (C to 1 Si), so the two faces' values are of unlike states."], "run_times": ["a search for a fragment's layers with the learned potential PET-MAD (124 atoms): 2,722 s on 16 vCPUs (AMD EPYC).", "anneals by molecular dynamics, and relaxations with a learned potential, and not DFT (121 atoms): 119 s on one shared H100.", "relaxations with a learned potential, and not DFT, 2 runs (121 to 144 atoms): 1 to 21 s each on one shared H100.", "rev-vdW-DF2 relaxation of a slab in our DFT code, 9 runs (121 to 144 atoms): 138 to 1,184 s each on 16 vCPUs (AMD EPYC, Intel Xeon).", "rev-vdW-DF2 single point on a slab in our DFT code, with a search for lower electronic states, 4 runs (121 to 144 atoms): 53 to 559 s each on 16 vCPUs (AMD EPYC, Intel Xeon).", "a search for a fragment's poses with the learned potential PET-MAD (144 atoms): 1,720 s on 16 vCPUs (Intel Xeon).", "r²SCAN+rVV10 single point on a slab in our DFT code, with a search for lower electronic states, 2 runs (121 to 144 atoms): 326 to 406 s each on 16 vCPUs (AMD EPYC, Intel Xeon).", "optB88-vdW single point on a slab in our DFT code, with a search for lower electronic states, 2 runs (121 to 144 atoms): 74 to 113 s each on 16 vCPUs (Intel Xeon).", "RPBE single point on a slab in our DFT code, with a search for lower electronic states, 2 runs (121 to 144 atoms): 53 to 65 s each on 16 vCPUs (AMD EPYC).", "rev-vdW-DF2 force constants of an adsorbate by finite differences in our DFT code, 4 runs (144 atoms): 880 to 1,233 s each on 16 vCPUs (AMD EPYC)."]}